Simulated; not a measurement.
{"formula": "Sr3Mn2O7", "space_group": "I4/mmm", "property": "electric field gradients and quadrupole couplings", "method": {"name": "r²SCAN+U (U = 1.7 eV on Mn)", "program": "dft", "known_error": "In our tests on 74 crystals, none a known magnet or with a U, 83 quadrupole couplings lay typically 10% from the measured ones, but small ones can be far off, and in four salts with nearly degenerate d orbitals Fe's Mössbauer splittings were mostly 1.6 to 3 times too large."}, "notes": ["The gradients are for atoms at rest. Vzz is the tensor's principal value of largest size. A coupling is the size of eQVzz/h, for the isotope's tabulated quadrupole moment Q (Stone, IAEA, INDC(NDS)-0833, 2021). A site's number counts its element's sites in the structure's order.", "The gradients are those of the magnetic state, whose order, uneven filling of the orbitals or slight distortion can give a site a gradient or an asymmetry that the structure's symmetry forbids. Where it makes a site's atoms differ, the largest is given. An NQR line leaves out the hyperfine field of that order, which would split it.", "The remaining notes are on the crystal's structure and ground state.", "In our tests on oxides, the gap in r²SCAN with a U missed measured ones by 0.5 eV on average, and was about as often too wide as too narrow.", "r²SCAN+U can choose the wrong magnetic order, or give one to a crystal that really has none."], "structure": {"cell": {"a": 3.796, "c": 20.079}, "sites": [["Sr", "2a", 0, 0, 0], ["Sr", "4e", 0, 0, 0.1835], ["Mn", "4e", 0, 0, 0.4035], ["O", "2b", 0, 0, 0.5], ["O", "4e", 0, 0, 0.3085], ["O", "8g", 0, 0.5, 0.0957]], "relaxed_in": "r²SCAN+U (U = 1.7 eV on Mn)", "starting_structure": "a calculated one from the Materials Project"}, "values": {"sites": {"Sr1": {"Vzz_1e21_V_per_m2": 1.46, "asymmetry": 0.0, "isotope": "87Sr", "quadrupole_coupling_size_MHz": 10.8, "highest_NQR_line_MHz": 1.8}, "Sr2": {"Vzz_1e21_V_per_m2": -1.62, "asymmetry": 0.0, "isotope": "87Sr", "quadrupole_coupling_size_MHz": 12.0, "highest_NQR_line_MHz": 2.0}, "Mn": {"Vzz_1e21_V_per_m2": -2.27, "asymmetry": 0.01, "Vzz_axis": "along c (towards a neighbouring O)", "isotope": "55Mn", "quadrupole_coupling_size_MHz": 18.1, "highest_NQR_line_MHz": 5.43}, "O1": {"Vzz_1e21_V_per_m2": 11.3, "asymmetry": 0.0, "isotope": "17O", "quadrupole_coupling_size_MHz": 7.02, "highest_NQR_line_MHz": 2.11}, "O2": {"Vzz_1e21_V_per_m2": 8.27, "asymmetry": 0.0, "isotope": "17O", "quadrupole_coupling_size_MHz": 5.12, "highest_NQR_line_MHz": 1.54}, "O3": {"Vzz_1e21_V_per_m2": 12.1, "asymmetry": 0.04, "isotope": "17O", "quadrupole_coupling_size_MHz": 7.49, "highest_NQR_line_MHz": 2.25}}}, "ground_state": {"method": "r²SCAN+U", "program": "dft", "energy_above_hull_meV_per_atom": 13, "magnetic_order": "antiferromagnetic"}, "notes_on_the_results": {"notes": ["By Löwdin's projections, Mn's d orbitals hold 4.99 electrons, and dxy + dx²−y² − (dxz + dyz)/2 − dz² is −0.07, with z along the axis of Vzz. These counts move charge from anions to cations, so they compare only between sites with like neighbours, and to about 0.03 electron. A positive imbalance makes Vzz more positive, but uneven p orbitals, which aren't counted, often outweigh it."]}, "run_times": {"this_property": ["r²SCAN+U single point with electric field gradients (24 atoms, 189 k-points, spin-polarised): 16 s on 16 vCPUs (AMD EPYC).", "r²SCAN+U single point (24 atoms, 189 k-points, spin-polarised): 46 s on 16 vCPUs (AMD EPYC).", "Together these used 17 vCPU-minutes."]}}